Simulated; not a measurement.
{"subject": "Segregation of Cl in place of Co to the coincidence interface of B20 CoSi(001) with two sheets of graphene", "series": ["Guests in place of Co at the coincidence interface of B20 CoSi(001) with two sheets of graphene, in which the guest changes", "Cl in place of Co at the interfaces of CoSi (B20), in which the other material or the faces that meet changes"], "method": "Plane-wave PAW r²SCAN+rVV10, at a cutoff of 510 eV, with no spin–orbit coupling, zero-point energy or entropy. The periodic cell has 156 sites and one guest for every 0.77 nm² of the interface, 8.7 Å from its images. Its size is fixed, and its second interface, whose atoms are held, is 14.8 Å away across the CoSi. The learned potential PET-MAD proposed forms at the interface from 102 starts. r²SCAN+rVV10 relaxed 9 of those forms, mostly the likeliest to be lowest. The perfect crystal, in a cell of 128 sites, was searched likewise. Throughout, the perfect crystal included, the guest replaces one Co atom. It may prefer another sort of site, which isn't compared here. A guest beside a vacancy wasn't tried, and a large one may lie lower there. Nor was it tried on the sites of the C or inside that, where it may lie lower. Relaxations ran to 0.015 eV/Å, looser than the program's default, on 5 k-points with a Gaussian smearing of 0.25 eV. Each energy is a single point on 34 k-points, at a smearing of 0.15 eV, with a search for lower electronic states, extrapolated to no smearing. In those the program solves a few k-points and interpolates to the rest, which isn't its default, and the search's trials take a coarser mesh. The other cells' meshes are about as dense. The other methods are such single points on r²SCAN+rVV10's lowest structures, scaled to their own volume of CoSi: rev-vdW-DF2 (390 eV, lengths × 1.0103) and RPBE+D4 (390 eV, lengths × 0.9977). Neighbours are an element's atoms up to 1.25 times as far as its nearest. A segregation energy is a form's energy less that of the guest's lowest form in the perfect crystal, so a negative one means that the interface binds it. The perfect crystal's lowest form was also relaxed in r²SCAN in a cell of 432 sites. That changes its lowest energy by -0.12 eV in r²SCAN, and the segregation energies count from there. r²SCAN+rVV10, rev-vdW-DF2 and RPBE+D4 take r²SCAN's change. Whether the guest would dissolve or precipitate isn't tested.", "known_errors": "In our tests on 6 cases at interfaces, twice the area moved the lowest segregation energy by 0.04 eV on average (8% of the mean size, and at most 0.11 eV), and the change in the work of separation by 0.07 eV on average (8% of the mean size, and at most 0.18 eV). Harder searches on other potentials found a form over 0.05 eV lower, in the bulk or at the interface, in none of 20 random cases, and on the faces in 4 of 20. None of those tests had a compound wire or SiO2. ", "lab_check": "Too few measurements could be compared to pass or fail our segregation energies at interfaces. Against the only one, a loosely measured enthalpy at Al's interface with Al₂O₃, r²SCAN bound the guest too weakly, by 57% of the measured size.", "clean_interface": {"method": "r²SCAN+rVV10", "surface_cells_of_wire_and_partner": [4, 15], "angle_between_their_shortest_lattice_vectors_deg": 15.0, "wire_strain_percent": 0, "partner_principal_strains_percent": [0.8, -3.0], "wire_thickness_A": 14.8, "partner_thickness_A": 6.5, "wire_atoms_in_a_full_layer": 16, "wire_atoms_added_at_the_interface": 0, "wires_outer_layers": [{"atoms": 16, "spacing_from_the_partners_first_layer_A": 3.54}], "pairs_across_the_interface": {"Co-C": {"shortest_A": 3.15}, "Si-C": {"shortest_A": 3.19}}, "work_of_separation_J_m2": 0.43, "work_of_parting_one_layer_within_the_wire_J_m2": 3.85, "doubts": ["Some of these results are doubtful; see the notes after them."], "found_by": "learned potentials' searches over translations and the number of the wire's formula units, with the lowest forms relaxed in r²SCAN+rVV10. The orientation and termination were chosen, and the interface was kept sharp.", "notes_on_the_results": {"doubts": ["It has an electronic state 0.74 eV a cell below the one in which it was relaxed."]}}, "doubts": ["Some of these results are doubtful; see the notes after them."], "in_the_perfect_crystal": [{"form": "in place of Co", "r²SCAN+rVV10": {"site_without_the_guest": {"neighbours": "7 Si at a mean 2.35 Å and 6 Co at a mean 2.69 Å", "Voronoi_volume_A3": 10.4}, "guest_off_that_site_A": 0.71, "guest_to_neighbours_A": {"Si": [2.15, 2.28, 2.52, 2.52, 2.55], "Co": [2.17, 2.66]}, "guest_Voronoi_volume_A3": 11.9, "largest_move_of_the_host_A": 0.4, "guest_Bader_charge_e": -1.02}}], "at_the_interface": [{"form": "off its site, 0.8 Å from the plane, with one Co site left empty 1.5 Å away", "such_places_per_nm2": 1.31, "r²SCAN+rVV10": {"site_without_the_guest": {"neighbours": "5 Si at a mean 2.29 Å and 3 Co at a mean 2.66 Å", "Voronoi_volume_A3": 14.2}, "guest_off_that_site_A": 1.51, "guest_to_neighbours_A": {"Si": [2.17], "Co": [2.27], "C": [2.74, 2.84, 2.98, 3.22, 3.22, 3.31, 3.39]}, "guest_Voronoi_volume_A3": 19.6, "largest_move_of_the_host_A": 0.32, "guest_Bader_charge_e": -0.74, "segregation_energy_eV": -6.0}}, {"form": "in place of Co, 0.8 Å from the plane (the roomiest site)", "such_places_per_nm2": 1.31, "r²SCAN+rVV10": {"site_without_the_guest": {"neighbours": "5 Si at a mean 2.30 Å and 3 Co at a mean 2.66 Å", "Voronoi_volume_A3": 14.3}, "guest_off_that_site_A": 1.47, "guest_to_neighbours_A": {"Si": [2.19, 2.74], "Co": [2.27], "C": [2.75, 2.86, 2.95, 3.2, 3.25, 3.27, 3.39, 3.43]}, "guest_Voronoi_volume_A3": 19.5, "largest_move_of_the_host_A": 0.37, "guest_Bader_charge_e": -0.73, "segregation_energy_eV": -6.0}}, {"form": "in place of Co, 0.7 Å from the plane", "such_places_per_nm2": 1.31, "r²SCAN+rVV10": {"site_without_the_guest": {"neighbours": "5 Si at a mean 2.30 Å and 3 Co at a mean 2.66 Å", "Voronoi_volume_A3": 14.3}, "guest_off_that_site_A": 1.44, "guest_to_neighbours_A": {"Si": [2.24, 2.67], "Co": [2.26], "C": [2.68, 2.87, 2.94, 3.03, 3.28, 3.35]}, "guest_Voronoi_volume_A3": 19.8, "largest_move_of_the_host_A": 0.37, "guest_Bader_charge_e": -0.7, "segregation_energy_eV": -5.97}}, {"form": "in place of Co, 0.8 Å from the plane", "such_places_per_nm2": 1.31, "r²SCAN+rVV10": {"site_without_the_guest": {"neighbours": "5 Si at a mean 2.30 Å and 3 Co at a mean 2.67 Å", "Voronoi_volume_A3": 14.2}, "guest_off_that_site_A": 1.46, "guest_to_neighbours_A": {"Si": [2.17], "Co": [2.28], "C": [2.82, 2.91, 2.94, 3.07, 3.09, 3.13, 3.46]}, "guest_Voronoi_volume_A3": 19.5, "largest_move_of_the_host_A": 0.31, "guest_Bader_charge_e": -0.74, "segregation_energy_eV": -5.97}}, {"form": "off its site, 0.8 Å from the plane, with one Co site left empty 1.8 Å away", "such_places_per_nm2": 1.31, "r²SCAN+rVV10": {"site_without_the_guest": {"neighbours": "6 Si at a mean 2.32 Å and 5 Co at a mean 2.69 Å", "Voronoi_volume_A3": 12.4}, "guest_off_that_site_A": 1.76, "guest_to_neighbours_A": {"Co": [2.21], "Si": [2.43, 2.57, 2.66], "C": [2.84, 2.87, 2.93, 3.05, 3.06, 3.13, 3.51, 3.54]}, "guest_Voronoi_volume_A3": 17.6, "largest_move_of_the_host_A": 0.33, "guest_Bader_charge_e": -0.66, "segregation_energy_eV": -5.5}}, {"form": "off its site, 0.8 Å from the plane, with one Co site left empty 1.8 Å away", "such_places_per_nm2": 1.31, "r²SCAN+rVV10": {"site_without_the_guest": {"neighbours": "6 Si at a mean 2.32 Å and 5 Co at a mean 2.69 Å", "Voronoi_volume_A3": 12.4}, "guest_off_that_site_A": 1.78, "guest_to_neighbours_A": {"Co": [2.22], "Si": [2.41, 2.54, 2.69], "C": [2.77, 2.83, 2.99, 3.06, 3.22, 3.22, 3.32, 3.46]}, "guest_Voronoi_volume_A3": 17.7, "largest_move_of_the_host_A": 0.31, "guest_Bader_charge_e": -0.66, "segregation_energy_eV": -5.5}}], "lowest_form": {"segregation_energy_eV": {"r²SCAN+rVV10": -6.0, "rev-vdW-DF2": -5.51, "RPBE+D4": -5.8}, "agreement": "The methods agree on the sign. In r²SCAN+rVV10, rev-vdW-DF2 and RPBE+D4 the interface binds the guest. They span 0.49 eV, or 8% of the largest."}, "cohesion": {"method": "The cell is parted between its two materials by 13 Å of vacuum, with a dipole correction, and relaxed. The change in the work of separation is the guest's energy on the faces less that in its lowest form at the interface (Rice and Wang's measure), so a positive one strengthens it and a negative one embrittles it. This is ideal brittle parting, with no plasticity, and it matters only as far as the guest gathers there. r²SCAN+rVV10 relaxed 2 of the potential's forms on the faces. The two materials stay joined at the cell's second interface.", "lab_check": "This sort missed its lab check, of the sign of a guest's effect on adhesion. With the guest in the lowest form that counted on either face, r²SCAN (in some cases r²SCAN+rVV10) had the right sign in 12 of 13 cases where it lowers a measured adhesion, and in 6 of 11 where it raises one (3 of 11 before we found values on oxides' faces unsound, and stopped counting them). With the guest kept on the wire's face those were 9 of 13 and 9 of 11. Most of the measurements are loose, and a bare face can be far more reactive than a real one.", "doubts": ["Some of these results are doubtful; see the notes after them."], "with_the_guest_on_the_face_of_the_wire": {"form": "2.0 Å beyond the outermost plane of the face of CoSi, with one Co site left empty 2.7 Å away", "r²SCAN+rVV10": {"site_without_the_guest": {"neighbours": "5 Si at a mean 2.30 Å and 3 Co at a mean 2.66 Å"}, "guest_off_that_site_A": 2.66, "guest_to_neighbours_A": {"Si": [2.09]}, "largest_move_of_the_host_A": 0.17, "guest_Bader_charge_e": -0.78, "change_in_work_function_eV": 0.33, "segregation_energy_eV": -7.78}, "change_in_work_of_separation_eV_per_guest": {"r²SCAN+rVV10": -1.78, "rev-vdW-DF2": -1.53, "RPBE+D4": -1.69}, "at_this_coverage": {"r²SCAN+rVV10": {"J_m2": -0.37, "percent_of_the_clean_work": -86.7}}, "agreement": "The methods agree on the sign. In r²SCAN+rVV10, rev-vdW-DF2 and RPBE+D4 it lowers the work of this parting, which may not be the easiest. They span 0.25 eV, or 14% of the largest."}, "with_the_guest_on_the_face_of_the_other_material": "No form there counted, so there's no value, though that parting may be the easier one.", "notes_on_the_results": {"doubts": ["In r²SCAN+rVV10 and RPBE+D4, on the faces, the cell without the guest is magnetic, which may be an artefact."]}}, "structure": {"about": "The lowest form at the interface, relaxed in r²SCAN+rVV10, in Å, from the guest outwards. The interface is normal to z.", "cell": [[8.749, 0.0, 0.0], [0.0, 8.749, 0.0], [1.906, 1.47, 21.306]], "atoms": "Cl 0.00 0.00 0.00; Si 1.23 0.91 -1.54; Co 0.27 -1.52 -1.66; C 0.40 -0.34 2.69; Si -1.96 -1.73 -0.92; C 0.00 1.02 2.65; C -0.58 -1.31 2.61; Si 2.57 -1.54 -0.84; C 1.75 -0.73 2.60; C -1.35 1.42 2.56; C -1.93 -0.92 2.52; C 0.98 2.00 2.56; Co 0.25 2.92 -1.72; C -2.33 0.44 2.51; Si -1.10 1.58 -2.95; Co 3.34 0.69 -0.88; Co -1.95 -0.54 -2.91; Si -1.87 2.95 -0.87; C -0.18 -2.67 2.51; Si -3.26 0.74 -1.56; C 2.73 0.25 2.52; C 2.34 1.60 2.52; Si 0.28 -0.58 -3.74; Co 2.41 -0.57 -2.93; C 2.15 -2.08 2.51; Si 2.52 2.90 -0.82; Co -1.02 -3.71 -0.92; Si 1.17 -3.64 -1.38; C -1.74 2.77 2.47; C 1.17 -3.06 2.49; C 0.59 3.35 2.49; Si -1.05 -2.80 -3.00; C -2.91 -1.90 2.44; Co 1.16 1.64 -3.82; C -3.68 0.83 2.45; C -1.16 -3.65 2.44; C -0.77 3.75 2.47; Co -4.06 -1.49 -1.67; Si 3.32 1.59 -2.99; C 4.09 -0.15 2.45; C -2.52 -3.25 2.41; Co 1.18 -2.73 -3.82; C 3.31 2.58 2.44; C 3.50 -2.48 2.43; C -3.10 3.16 2.41; Co 3.36 -3.70 -0.85; Si -3.25 -3.71 -1.47; C 1.56 4.33 2.46; C -4.08 2.19 2.43; Co -1.95 3.81 -3.01; Co -4.06 2.86 -1.66; Si 3.31 -2.80 -2.95; Co -1.03 0.72 -5.11; Co -3.22 1.63 -3.85; C 4.48 -1.50 2.43; Si 0.31 3.80 -3.80; Co 2.44 3.81 -2.96; C 2.92 3.94 2.42; Si -4.09 -0.60 -3.78; Si -1.90 -1.41 -5.15; Co -3.20 -2.73 -3.83; C 0.46 -0.31 5.69; C -0.89 0.09 5.68; Si 2.47 -1.41 -5.14; C 1.44 0.67 5.70; C 3.90 -3.83 2.38; C 0.86 -1.66 5.69; C -1.29 1.44 5.67; C -1.87 -0.89 5.70; Si 1.10 0.77 -5.95; C 1.05 2.03 5.70; Co 3.34 0.72 -5.11; Co 0.24 -1.46 -6.00; C -0.31 2.42 5.69; C -3.49 4.52 2.38; Si -1.89 2.95 -5.17; C -0.12 -2.64 5.69; C -1.47 -2.25 5.70; Co -1.03 -3.64 -5.12; C 2.80 0.28 5.72; Si 2.48 2.96 -5.15; C 2.21 -2.06 5.70; C -2.64 1.84 5.68; C -3.22 -0.50 5.71; C 3.19 -1.08 5.74; Co 0.25 2.91 -6.01; Si -4.08 3.78 -3.78; C 2.02 3.01 5.71; C -3.62 0.86 5.70; Si -3.27 0.77 -5.97; C -0.70 3.78 5.70; C 3.78 1.25 5.71; C -2.45 -3.22 5.70; Si 1.12 -3.59 -5.96; Co 3.35 -3.65 -5.10; C 2.61 -3.41 5.69; C 3.38 2.61 5.72; C -3.04 3.19 5.68; C -2.06 4.17 5.69; C 1.63 4.36 5.69; C -3.81 -2.83 5.70; C 0.28 4.76 5.69; Co -4.14 -1.46 -6.00; C 4.55 -1.47 5.73; Co -1.95 -0.55 -7.28; Si -1.08 1.59 -7.33; Co 2.43 -0.55 -7.28; Si -3.27 -3.60 -5.96; Co -4.14 2.91 -6.01; C 3.96 -3.81 5.69; Si -1.08 -2.78 -7.33; C 4.36 3.59 5.70; Si 0.29 -0.59 -8.13; Si 3.29 1.59 -7.33; Co 1.15 1.64 -8.18; Co -1.95 3.83 -7.29; Si 3.30 -2.78 -7.33; Co 2.43 3.83 -7.28; Co 1.15 -2.74 -8.18; Co -3.22 1.64 -8.18; Si 0.29 3.78 -8.14; Co -1.36 -1.21 8.89; Si -4.09 -0.59 -8.13; Si -2.16 0.98 8.89; Co -3.22 -2.74 -8.18; Si 2.21 0.96 8.89; Co 3.02 -1.23 8.88; Co -1.35 3.16 8.90; Co -1.02 0.73 -9.46; Si 0.83 -1.28 9.47; Co -0.01 0.94 9.70; Si -2.17 -3.39 8.89; Si 2.21 -3.41 8.89; Si -1.90 -1.42 -9.51; Si -4.09 3.78 -8.14; Co 3.02 3.14 8.89; Si 2.47 -1.42 -9.51; Si 0.83 3.09 9.48; Co 3.35 0.73 -9.46; Si -1.90 2.96 -9.52; Co -1.02 -3.64 -9.46; Si 2.47 2.96 -9.51; Co 0.00 -3.43 9.70; Si 1.11 0.79 -10.32; Co 0.23 -1.45 -10.33; Co 3.35 -3.64 -9.46; Co 4.37 0.94 9.70; Co 0.23 2.93 -10.33; Si -3.26 0.79 -10.32; Si 5.20 -1.28 9.47; Si 1.11 -3.59 -10.33; Co 4.37 -3.44 9.70; Co -4.14 -1.44 -10.33; Si 5.21 3.09 9.48; Si -3.26 -3.58 -10.32; Co -4.14 2.93 -10.33"}, "notes_on_the_results": {"doubts": ["r²SCAN gives CoSi moments here that are probably that functional's error, and which have moved its values at such interfaces by up to about 30%. So the other methods are the better guide.", "In r²SCAN+rVV10, at the interface, the final single point has forces of up to 0.30 eV/Å, so the form may lie somewhat lower.", "In r²SCAN+rVV10, at the interface, the cell without the guest is magnetic, which may be an artefact."]}, "run_times": ["r²SCAN+rVV10 stresses of the perfect crystal, for its lattice, in the DFT code (8 atoms): 21 s on 16 vCPUs (AMD EPYC).", "relaxations with the learned potential PET-MAD, which propose the guest's sites, 3 runs (128 to 156 atoms): 84 to 672 s each on 16 vCPUs (AMD EPYC).", "r²SCAN+rVV10 relaxation, 13 runs (128 to 156 atoms): 109 to 1,031 s each on 8 vCPUs (AMD EPYC, Intel Xeon).", "r²SCAN+rVV10 single point, with a search for lower electronic states, in the DFT code, 3 runs (128 to 156 atoms): 34 to 123 s each on one H200.", "r²SCAN+rVV10 single point, with a search for lower electronic states, in the DFT code, 7 runs (128 to 156 atoms): 539 to 1,822 s each on 16 vCPUs (AMD EPYC, Intel Xeon).", "rev-vdW-DF2 stresses of the perfect crystal, for its lattice, in the DFT code (8 atoms): 12 s on 16 vCPUs (AMD EPYC).", "rev-vdW-DF2 single point, with a search for lower electronic states, in the DFT code (128 atoms): 270 s on 16 vCPUs (AMD EPYC).", "rev-vdW-DF2 single point, with a search for lower electronic states, in the DFT code, 3 runs (128 to 156 atoms): 18 to 36 s each on one H100.", "RPBE+D4 stresses of the perfect crystal, for its lattice, in the DFT code (8 atoms): 8 s on 16 vCPUs (AMD EPYC).", "RPBE+D4 single point, with a search for lower electronic states, in the DFT code (128 atoms): 816 s on 16 vCPUs (Intel Xeon).", "RPBE+D4 single point, with a search for lower electronic states, in the DFT code, 2 runs (128 to 156 atoms): 18 to 23 s each on one H200.", "rev-vdW-DF2 single point, with a search for lower electronic states, in the DFT code, 2 runs (156 atoms): 22 to 27 s each on one H200.", "RPBE+D4 single point, with a search for lower electronic states, in the DFT code, 3 runs (156 atoms): 19 to 40 s each on one H100.", "r²SCAN+rVV10 relaxation (156 atoms): 47 s on one H200.", "r²SCAN+rVV10 relaxation, 3 runs (156 atoms): 22 to 60 s each on one H100.", "r²SCAN+rVV10 single point, with a search for lower electronic states, in the DFT code (156 atoms): 51 s on one H100.", "r²SCAN relaxation (128 atoms): 188 s on 8 vCPUs (Intel Xeon).", "r²SCAN single point, with a search for lower electronic states, in the DFT code (128 atoms): 32 s on one H200.", "r²SCAN single point, with a search for lower electronic states, in the DFT code, 3 runs (128 to 432 atoms): 53 to 236 s each on one H100.", "r²SCAN relaxation (432 atoms): 19 s on one H100."]}